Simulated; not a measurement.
{"series": "Permittivity and gap: perovskite SrTiO₃ with n times 1 W for Ti and 1 Sr vacancy, in the lowest arrangement found, stress-free", "what_changes": "the share", "about": "These values are gathered from the members' own records, and the series may have further members that aren't given here. A pair of members is compared in the methods that have both. The methods disagree on it if two put it in opposite orders, each by more than any stated margin, and it's otherwise too close to tell if one is within that margin. Signs are counted likewise. A percentage is null where the mean size is within the margin. Agreement between methods doesn't show that they're right.", "quantities": [{"quantity": "1000 over the mean static permittivity", "methods_and_checks": [{"for": ["n = 0"], "about": "DFT in VASP at 0 K, in small ordered cells, from structures that the learned potential PET-MAD proposed. Each functional has its own relaxations. A ferroelectric cell's permittivity is that of one frozen domain. So a dopant or strain that makes it more polar can lower it here, and yet raise it at room temperature, by bringing the Curie point nearer. No such permittivity has a check against measurements. Of the checks against measurements that bear on such cells, r²SCAN+rVV10 passed 2 and missed 2, as the members' records say. Undoped SrTiO₃ is slightly ferroelectric here in r²SCAN+rVV10 and PBEsol, but not in the LDA, so a change that undoes this can raise its permittivity. The real crystal isn't polar even when cold, because of its ions' quantum motion, which is left out here."}, {"for": ["n = 1 in 8 formula units, Sr₇Ti₇WO₂₄", "n = 1 in 4 formula units, Sr₃Ti₃WO₁₂"], "about": "DFT in VASP at 0 K, in small ordered cells, from structures that the learned potential PET-MAD proposed. Each functional has its own relaxations. A ferroelectric cell's permittivity is that of one frozen domain. So a dopant or strain that makes it more polar can lower it here, and yet raise it at room temperature, by bringing the Curie point nearer. No such permittivity has a check against measurements. Of the checks against measurements that bear on such cells, r²SCAN+rVV10 passed 2 and missed 3, as the members' records say. It missed the check of changes with doping and alloying. A doped cell is one arrangement in one shape of cell, either of which can decide the sign of a change. Undoped SrTiO₃ is slightly ferroelectric here in r²SCAN+rVV10 and PBEsol, but not in the LDA, so a change that undoes this can raise its permittivity. The real crystal isn't polar even when cold, because of its ions' quantum motion, which is left out here."}], "members": [{"member": "n = 0", "note": "By formal charges, its ions' shifts give a polarisation in µC/cm² of 8.6 in r²SCAN+rVV10, 13.5 in PBEsol and 0 in the LDA. Its own record lists a doubt.", "r²SCAN+rVV10": 1.5, "PBEsol": 3.1, "LDA": 1.5}, {"member": "n = 1 in 8 formula units, Sr₇Ti₇WO₂₄", "note": "By formal charges, its ions' shifts give a polarisation in µC/cm² of 12.6 in r²SCAN+rVV10, 14.6 in PBEsol and 11.4 in the LDA. Its own record lists a doubt.", "r²SCAN+rVV10": 8.2, "PBEsol": 8.5, "LDA": 8.8}, {"member": "n = 1 in 4 formula units, Sr₃Ti₃WO₁₂", "note": "By formal charges, its ions' shifts give a polarisation in µC/cm² of 17.7 in r²SCAN+rVV10, 18.4 in PBEsol and 14.7 in the LDA. Its own record lists a doubt.", "r²SCAN+rVV10": 7.5, "PBEsol": 7.1, "LDA": 6.7}], "agreement": {"margin": 0.3, "all methods": {"on_each_member's_sign": {"agree": 3, "disagree": 0}, "on_each_pair's_order": {"agree": 3, "disagree": 0}}, "PBEsol against r²SCAN+rVV10": {"on_each_member's_sign": {"agree": 3, "disagree": 0}, "on_each_pair's_order": {"agree": 3, "disagree": 0}, "mean_difference": 0.5, "mean_absolute_difference_as_percent_of_the_mean_size": 13.4, "mean_absolute_difference_in_changes_between_members_as_percent_of_their_mean_size": 29.9}, "LDA against r²SCAN+rVV10": {"on_each_member's_sign": {"agree": 3, "disagree": 0}, "on_each_pair's_order": {"agree": 3, "disagree": 0}, "mean_difference": -0.0667, "mean_absolute_difference_as_percent_of_the_mean_size": 8.1, "mean_absolute_difference_in_changes_between_members_as_percent_of_their_mean_size": 20.9}}}, {"quantity": "the permittivity between fields of ±1 MV/cm along the most polarisable axis", "methods_and_checks": [{"for": ["n = 0"], "about": "DFT in VASP at 0 K, in small ordered cells, from structures that the learned potential PET-MAD proposed. Each functional has its own relaxations. Of the checks against measurements that bear on such cells, r²SCAN+rVV10 passed none and missed 1, as the members' records say."}, {"for": ["n = 1 in 8 formula units, Sr₇Ti₇WO₂₄", "n = 1 in 4 formula units, Sr₃Ti₃WO₁₂"], "about": "DFT in VASP at 0 K, in small ordered cells, from structures that the learned potential PET-MAD proposed. Each functional has its own relaxations. Of the checks against measurements that bear on such cells, r²SCAN+rVV10 passed none and missed 1, as the members' records say. A doped cell is one arrangement in one shape of cell, either of which can decide the sign of a change."}], "members": [{"member": "n = 0", "note": "The field switches it in r²SCAN+rVV10 and PBEsol. Its own record lists a doubt.", "r²SCAN+rVV10": 239.0, "PBEsol": 267.0, "LDA": 195.0}, {"member": "n = 1 in 8 formula units, Sr₇Ti₇WO₂₄", "note": "The field switches it in r²SCAN+rVV10 and PBEsol. Its own record lists a doubt.", "r²SCAN+rVV10": 224.0, "PBEsol": 227.0, "LDA": 183.0}, {"member": "n = 1 in 4 formula units, Sr₃Ti₃WO₁₂", "note": "Its own record lists a doubt.", "r²SCAN+rVV10": 166.0, "PBEsol": 169.0, "LDA": 147.0}], "agreement": {"margin": 5.8, "all methods": {"on_each_member's_sign": {"agree": 3, "disagree": 0}, "on_each_pair's_order": {"agree": 3, "disagree": 0}}, "PBEsol against r²SCAN+rVV10": {"on_each_member's_sign": {"agree": 3, "disagree": 0}, "on_each_pair's_order": {"agree": 3, "disagree": 0}, "mean_difference": 11.3, "mean_absolute_difference_as_percent_of_the_mean_size": 5.4, "mean_absolute_difference_in_changes_between_members_as_percent_of_their_mean_size": 34.2}, "LDA against r²SCAN+rVV10": {"on_each_member's_sign": {"agree": 3, "disagree": 0}, "on_each_pair's_order": {"agree": 3, "disagree": 0}, "mean_difference": -34.7, "mean_absolute_difference_as_percent_of_the_mean_size": 16.5, "mean_absolute_difference_in_changes_between_members_as_percent_of_their_mean_size": 34.2}}}, {"quantity": "the gap, in eV", "methods_and_checks": [{"for": ["n = 0"], "about": "DFT in VASP at 0 K, in small ordered cells, from structures that the learned potential PET-MAD proposed. Each functional has its own relaxations, but for the hybrids and any G₀W₀, which are on the r²SCAN+rVV10 structures. Of the checks against measurements that bear on such cells, HSE06 passed 1 and missed none, as the members' records say."}, {"for": ["n = 1 in 8 formula units, Sr₇Ti₇WO₂₄", "n = 1 in 4 formula units, Sr₃Ti₃WO₁₂"], "about": "DFT in VASP at 0 K, in small ordered cells, from structures that the learned potential PET-MAD proposed. Each functional has its own relaxations, but for the hybrids and any G₀W₀, which are on the r²SCAN+rVV10 structures. Of the checks against measurements that bear on such cells, HSE06 passed 1 and missed none, as the members' records say. A doped cell is one arrangement in one shape of cell, either of which can decide the sign of a change."}], "members": [{"member": "n = 0", "note": "Its own record lists a doubt.", "r²SCAN+rVV10": 2.38, "PBEsol": 2.12, "LDA": 1.98, "HSE06": 3.49, "dielectric-dependent hybrid": 3.42}, {"member": "n = 1 in 8 formula units, Sr₇Ti₇WO₂₄", "note": "Its own record lists a doubt.", "r²SCAN+rVV10": 2.07, "PBEsol": 1.77, "LDA": 1.7, "HSE06": 3.1, "dielectric-dependent hybrid": 3.11}, {"member": "n = 1 in 4 formula units, Sr₃Ti₃WO₁₂", "note": "Its own record lists a doubt.", "r²SCAN+rVV10": 1.62, "PBEsol": 1.33, "LDA": 1.13, "HSE06": 2.62, "dielectric-dependent hybrid": 2.65}], "agreement": {"margin": 0.02, "all methods": {"on_each_member's_sign": {"agree": 3, "disagree": 0}, "on_each_pair's_order": {"agree": 3, "disagree": 0}}, "PBEsol against r²SCAN+rVV10": {"on_each_member's_sign": {"agree": 3, "disagree": 0}, "on_each_pair's_order": {"agree": 3, "disagree": 0}, "mean_difference": -0.283, "mean_absolute_difference_as_percent_of_the_mean_size": 14.0, "mean_absolute_difference_in_changes_between_members_as_percent_of_their_mean_size": 5.3}, "LDA against r²SCAN+rVV10": {"on_each_member's_sign": {"agree": 3, "disagree": 0}, "on_each_pair's_order": {"agree": 3, "disagree": 0}, "mean_difference": -0.42, "mean_absolute_difference_as_percent_of_the_mean_size": 20.8, "mean_absolute_difference_in_changes_between_members_as_percent_of_their_mean_size": 15.8}, "HSE06 against r²SCAN+rVV10": {"on_each_member's_sign": {"agree": 3, "disagree": 0}, "on_each_pair's_order": {"agree": 3, "disagree": 0}, "mean_difference": 1.05, "mean_absolute_difference_as_percent_of_the_mean_size": 51.7, "mean_absolute_difference_in_changes_between_members_as_percent_of_their_mean_size": 14.5}, "dielectric-dependent hybrid against r²SCAN+rVV10": {"on_each_member's_sign": {"agree": 3, "disagree": 0}, "on_each_pair's_order": {"agree": 3, "disagree": 0}, "mean_difference": 1.04, "mean_absolute_difference_as_percent_of_the_mean_size": 51.2, "mean_absolute_difference_in_changes_between_members_as_percent_of_their_mean_size": 1.3}}}]}